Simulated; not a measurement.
{"formula": "ZnSiF6", "space_group": "P-31c", "property": "band gap under pressure", "method": {"name": "r²SCAN, from cells of slightly less and more volume with the shape and atoms relaxed, at 0 K", "program": "dft", "known_error": "In our tests of r²SCAN on nine mostly stiff crystals without moments, the gap's dE/d ln V was on average 1.0 eV from the measured one and its dE/dP 7 meV per GPa, though a soft crystal's error per GPa can be many times that."}, "notes": ["The remaining notes are on the crystal's structure and ground state.", "The gap of a halide in r²SCAN is typically 25 to 35% too narrow, by our tests."], "caution": "The crystal's structure or ground state is in some doubt; see the notes after the results.", "structure": {"cell": {"a": 4.743, "c": 8.795}, "sites": [["Zn", "2c", "1/3", "2/3", 0.25], ["Si", "2b", 0, 0, 0], ["F", "12i", 0.0194, 0.3008, 0.1113]], "relaxed_in": "r²SCAN", "starting_structure": "a calculated one from the Alexandria database"}, "values": {"gap_slope_with_pressure_meV_per_GPa": 43.2, "gap_slope_with_log_volume_eV": -2.16, "least_direct_gap_slope_with_log_volume_eV": -2.52, "hydrostatic_bulk_modulus_GPa": 50.0}, "ground_state": {"method": "r²SCAN", "program": "dft", "energy_above_hull_meV_per_atom": 13, "band_gap_eV": 6.76, "magnetic_order": "none"}, "notes_on_the_results": {"notes": ["With 2% less and more volume (steps of 0.02 in ln V), and the shape and atoms relaxed, the pressure changes by +1.07 and −0.93 GPa, which is a bulk modulus of 50.0 GPa. Each 1% of volume changes a by 0.41% and c by 0.17%.", "The r²SCAN gap changes by +44 meV when squeezed and by −42 meV when stretched, so dE/d ln V is −2.16 eV and dE/dP is 43.2 meV per GPa.", "The least direct gap changes by +50 meV when squeezed and by −50 meV when stretched, so its dE/d ln V is −2.52 eV and its dE/dP is 50.3 meV per GPa.", "The remaining notes are on the crystal's structure and ground state.", "The crystal lies 13 meV per atom above another structure of this formula, one built by analogy with a form of ZnSnF₆, in space group R-3."]}, "run_times": {"this_property": ["r²SCAN relaxation in a fixed cell, 5 runs (16 atoms, 320 k-points): from 7 s (1 step) to 11 s (4 steps) on 16 vCPUs (AMD EPYC), summing to 44 s.", "r²SCAN single point with band energies, 3 runs (16 atoms, 75 k-points, bands at 26 k-points): 7 to 8 s each on 4 vCPUs (AMD EPYC), summing to 23 s.", "Together these used 13 vCPU-minutes."]}}